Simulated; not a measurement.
{"formula": "Cs2Hg3I8", "space_group": "Cm", "property": "relaxed structure and ground state", "method": {"name": "PBE", "program": "VASP 6.6.1", "in_general": "The crystal is relaxed with density functional theory in VASP, a plane-wave PAW code, using PBE, a GGA functional, with spin. DFT starts from a learned potential's guess (PET-MAD or PET-OMat) where that lies near the starting structure, and from the starting structure too where the guess goes far. A few collinear magnetic orders are tried wherever a moment survives, and the relaxation keeps the starting symmetry unless such an order lowers it. All this is at 0 K, for perfectly ordered crystals, without zero-point energy, spin–orbit coupling, a Hubbard U or long-range dispersion forces. VASP gives the energies, forces and stresses, and our own optimiser moves the atoms and the cell, with the stress corrected for the finite cutoff.", "caveats": ["Spin–orbit coupling, which is left out, may narrow this gap. In our tests on 207 iodides, pooled over methods from PBE and r²SCAN to hybrids and G₀W₀, it took 0.2 eV off the gap in the median, and up to 0.5."]}, "values": {"volume_Å3_per_atom": 52.54, "density_g_per_cm3": 4.58, "formation_energy_eV_per_atom": -0.729, "band_gap_eV": 1.8, "least_direct_gap_eV": 1.8, "magnetic_order": "none"}, "structure": {"cell": {"a": 7.669, "b": 22.778, "c": 8.293, "beta": 109.46}, "sites": [["Cs", "4b", 0, 0.1365, 0], ["Hg", "2a", 0.1701, 0, 0.5055], ["Hg", "4b", 0.3412, 0.1911, 0.6257], ["I", "2a", 0.2321, 0, 0.85], ["I", "2a", 0.8557, 0, 0.2242], ["I", "4b", -0.0057, 0.3112, 0.9795], ["I", "4b", 0.4368, 0.3033, 0.5023], ["I", "4b", 0.4175, 0.0963, 0.4396]], "relaxed_in": "PBE", "starting_structure": "a calculated one from the Materials Project", "before_relaxation": {"space_group": "Cm", "cell": {"a": 7.494, "b": 22.362, "c": 7.89, "beta": 109.2}, "sites": [["Cs", "4b", 0, 0.1328, 0], ["Hg", "2a", 0.2146, 0, 0.5385], ["Hg", "4b", 0.3611, 0.1924, 0.6295], ["I", "2a", 0.3013, 0, 0.9017], ["I", "2a", 0.8767, 0, 0.2675], ["I", "4b", 0.0023, 0.3075, 0.9974], ["I", "4b", 0.451, 0.306, 0.4931], ["I", "4b", 0.4538, 0.0957, 0.4472]]}}, "notes_on_the_results": {"notes": ["Relaxed Cs₂Hg₃I₈: space group Cm, 13 atoms in the primitive cell, 52.54 Å³ per atom, 4.58 g/cm³", "Neighbours: Cs has 8 I at 3.96 to 4.56 Å [1 more I at 5.34 Å]. Hg1 has 4 I (2 at 2.74 and 2 at 3.07 Å) [HgI₄, with angles of 91, 106 and 133°]. Hg2 has 4 I at 2.77 to 2.94 Å [HgI₄ tetrahedron, angles 101 to 118°]. I1 and I2 have 1 Hg at 2.74 Å and 2 Cs at 3.96 to 3.98 Å. I3 has 1 Hg at 2.77 Å and 3 Cs (1 at 3.98, 1 at 4.01 and 1 at 4.03 Å). I4 has 2 Hg at 2.93 and 2.94 Å (106° apart) and 2 Cs at 4.22 and 4.56 Å. I5 has 2 Hg at 2.83 and 3.07 Å (101° apart) and 1 Cs at 4.07 Å.", "Formation energy: −0.729 eV per atom, from bcc Cs (space group Im-3m), simple cubic Hg (space group Pm-3m, not its usual form) and solid I₂ (space group Cmce).", "Magnetism: no moments survive from a start with parallel spins.", "Band gap (PBE): 1.80 eV, direct, at Γ. Spin–orbit coupling, which is left out, may narrow this gap. In our tests on 207 iodides, pooled over methods from PBE and r²SCAN to hybrids and G₀W₀, it took 0.2 eV off the gap in the median, and up to 0.5."]}, "run_times": {"this_calculation": ["VASP, PBE single point (13 atoms, 12 k-points, spin-polarised, light settings): 74 s on 16 vCPUs (AMD EPYC).", "The learned potential PET-OMat, finite-difference Hessian to precondition DFT's relaxation, 3 runs (13 atoms): 8 to 10 s each on 4 vCPUs, summing to 28 s.", "VASP, PBE relaxation, 3 runs (13 atoms): from 2.1 min (12 k-points, 3 steps) to 6.1 min (40 k-points, 4 steps) on 16 vCPUs (AMD EPYC), summing to 12 min.", "VASP, PBE single point with band energies (13 atoms, 15 k-points, bands at 52 k-points): 3.3 min on 16 vCPUs (AMD EPYC).", "Together these used 4.4 vCPU-hours."]}}